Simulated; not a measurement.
{"formula": "Ba4TiN4", "space_group": "P-1", "property": "point defect", "of": {"defect": "interstitial N"}, "method": {"name": "r²SCAN supercell at one k-point, searched from several starting structures in PBEsol, relaxed in VASP, given its energies by single points in our DFT code, corrected for its size, and set against HSE06's band edges", "program": "VASP 6.6.1 for the supercells' structures, with our DFT code for their energies, our DFT code for the band edges and the permittivity, and pydefect 0.10.1 for the correction", "known_error": "This sort of defect wasn't checked systematically, but donors' levels deeper than 0.1 eV were 0.4 eV from measured ones on average, and anion vacancies' 0.6 eV; formation energies were 0.5 eV off for Schottky and Frenkel pairs, nearly all in halides, and a like calculation of neutral oxygen vacancies was 0.8 eV off. All those tests but the oxygen vacancies' had VASP's energies for the supercells, and not our DFT code's. The cells weren't relaxed again in our DFT code, which would usually change the energies only slightly. A capture's relaxation and emission peak are more sensitive to that."}, "notes": ["Charges from +1 to −3 were calculated, in a supercell of 54 atoms whose images lie 10.7 Å apart. There, at one mean-value k-point, away from Γ, VASP relaxed 18 defect structures with PBEsol, and then, with r²SCAN, the best at each charge that the defect held. A relaxation stops, often at its first step in the second functional, once it is predicted to gain under 4 meV more in the first or 8 meV in the second, and that gain is counted. One that runs out of steps may have up to 50 meV left. The size correction (after Kumagai and Oba) uses a static permittivity of 21 to 31 by axis.", "Each charge's spin was chosen at a k-point that splits degenerate levels, and in PBEsol unless another came close there, so a higher one may be the true one. Only its likeliest places were calculated, so a lower one may have been missed. Only the nearest neighbours are listed, so longer bonds may be left out.", "The remaining notes are on the crystal's structure and ground state.", "The gap in r²SCAN is typically 20 to 30% too narrow, by our tests."], "caution": "Some of these results are doubtful; see the notes after them.", "values": {"host_band_gap_eV": 1.67, "stable_charges": [1, 0, -1], "transition_levels": [{"charges": "+1/0", "above_valence_band_eV": 0.56, "below_conduction_band_eV": 1.11}, {"charges": "0/-1", "above_valence_band_eV": 0.94, "below_conduction_band_eV": 0.73}], "formation_energy_with_fermi_level_at_valence_band_top_eV": {"+1": 0.18, "0": 0.74, "-1": 1.69, "-2": 4.17, "-3": 5.07}, "formation_energy_with_fermi_level_in_mid_gap_eV": 0.74, "growth_for_these_energies": {"chemical_potentials_from_elements_at_0_K_eV": {"N": -0.74}, "in_equilibrium_with": ["the phases into which the crystal would decompose, in its place", "solid Ba₁₂N₇ from our own calculations", "solid BaN₂ from the Materials Project"]}, "unpaired_electrons": {"+1": 2, "0": 1, "-1": 0}, "capture_of_a_carrier": {"charge_before": -1, "captures": "hole", "zero_phonon_line_eV": 0.94, "relaxation_energy_eV": 0.42, "mean_phonon_energy_meV": 65, "huang_rhys_factor": 6.4, "classical_barrier_to_nonradiative_capture_eV": 0.17, "emission_peak_if_radiative_eV": 0.53, "emission_width_at_300_K_eV": 0.42}}, "structure": {"cell": {"a": 6.716, "b": 6.79, "c": 9.646, "alpha": 72.2, "beta": 79.42, "gamma": 66}, "sites": [["Ba", "2i", 0.2114, 0.005, 0.0617], ["Ba", "2i", 0.2471, 0.7304, 0.4604], ["Ba", "2i", 0.2697, 0.0766, 0.6542], ["Ba", "2i", 0.2914, 0.5245, 0.8797], ["Ti", "2i", 0.2312, 0.3381, 0.2562], ["N", "2i", 0.035, 0.1746, 0.3177], ["N", "2i", 0.0755, 0.6388, 0.1373], ["N", "2i", 0.4004, 0.3141, 0.4113], ["N", "2i", 0.4591, 0.1807, 0.1267]], "relaxed_in": "r²SCAN", "starting_structure": "a calculated one from the Materials Project"}, "ground_state": {"method": "r²SCAN", "program": "our DFT code", "energy_above_hull_meV_per_atom": 44, "magnetic_order": "none"}, "notes_on_the_results": {"notes": ["Aligned by the mean electrostatic potential, HSE06's valence-band top lies 0.43 eV below r²SCAN's, and its conduction-band bottom 0.16 eV above r²SCAN's, whose gap is 1.09 eV with the supercell's settings. Unless it is said below, a deep level stays put while those edges move, so its depth changes by that edge's shift.", "The formation energies and levels are from single points in our DFT code with r²SCAN, at the same k-point, on the structures that VASP relaxed: the perfect cell's and the defect's at charges of +1, 0, −1, −2 and −3. The elements' energies are our DFT code's too, as the chemical potentials are. The structures, the spins, the orbitals that decide which states count and the relaxation that follows a capture are VASP's. So are r²SCAN's own gap and band edges above.", "At a charge of −1, it has 1 N at 1.36 Å. At a charge of 0, with one unpaired electron and 71% of the atoms' spin on two N, it has 1 N at 1.31 Å. At a charge of +1, with two unpaired electrons and 68% of the atoms' spin on two N, it has 1 N at 1.28 Å.", "At a charge of −3 it or the atoms near it can rearrange, but the best such structure that was found misses being stable by 0.04 eV where it comes nearest: it has 4 Ba at 2.39 to 2.57 Å.", "By these energies the crystal can't form from N₂ at 1000 K and 1 bar (−1.03 eV for N), so, of the growths that its competing phases allow, the one that needs the least of that gas is taken, whether or not it is the best. These energies put the crystal 44 meV per atom above its competing phases of other formulas, so it is taken as level with them, which narrows the chemical potentials' range or fixes them. From its element at 0 K, whatever else that would form, it costs 0.74 eV less.", "At a charge of −1 the defect can capture a hole from the valence-band top, which frees 0.94 eV. The atoms then move, by 2.7 amu^½ Å in mass-weighted distance, and give 0.42 eV to phonons, so the emission peaks at 0.53 eV. Of that relaxation, 0.19 eV is the correction for the cell's size, mostly for the ions' polarisation beyond it. The motion and its forces are only those within the cell. By the forces that set off that motion, the phonons' mean energy is 65 meV, and so the Huang–Rhys factor is 6.4. That makes the band 0.39 eV wide at half its height in the cold, and 0.42 eV at 300 K. The two states' parabolas cross 0.17 eV up, which is the classical barrier to capture without light. Any error in HSE06's gap passes into these energies. Stiff modes rule the phonons' mean energy, so the Huang–Rhys factor is a lower bound. In our tests in GaN, this method's emission peaks were 0.15 to 0.9 eV too low."]}, "run_times": {"this_property": ["Our DFT code, r²SCAN single point (18 atoms, 24 k-points): 18 s on 4 vCPUs (Intel Xeon).", "Our DFT code, HSE06 single point with band energies (18 atoms, 48 k-points, bands at 1 k-point): 2.6 min on 32 vCPUs (Intel Xeon).", "Our DFT code, r²SCAN single point with band energies (18 atoms, 60 k-points, bands at 4 k-points): 10 s on 16 vCPUs (Intel Xeon).", "Our DFT code, r²SCAN DFPT Γ-point phonons, permittivity and Born charges with their ground state (18 atoms, 75 k-points, further k-points of its own for the field's response): 91 s on 16 vCPUs (AMD EPYC).", "pydefect, finite-size charge corrections, 21 runs: 2 to 5 s each on 4 vCPUs (Intel Xeon), summing to 73 s.", "Our DFT code, r²SCAN single point, 6 runs (1 k-point): from 18 s (54 atoms) to 62 s (55 atoms, spin-polarised) on 4 vCPUs (Intel Xeon), summing to 3.8 min.", "Its runs, timed or not, include those on the perfect crystal, and any on an element, but not those behind its hull of competing phases."]}}